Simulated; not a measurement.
{"formula": "ZnTi(BO3)2", "space_group": "P2_1/c", "property": "point defect", "of": {"defect": "interstitial O"}, "method": {"name": "HSE06 supercell at one k-point, with the atoms held where r²SCAN left them after a search in PBEsol, and corrected for its size", "program": "VASP 6.6.1, with our DFT code for the band gap and the permittivities, and pydefect 0.10.1 for the correction"}, "notes": ["Charges from +2 to −2 were calculated, in a supercell of 120 atoms whose images lie 10.5 Å apart. There, at one mean-value k-point, away from Γ, VASP relaxed 16 defect structures with PBEsol, and then, with r²SCAN, the best at each charge that the defect held. A relaxation stops, often at its first step in the second functional, once it is predicted to gain under 4 meV more in the first or 8 meV in the second, and that gain is counted. One that runs out of steps may have up to 50 meV left. The size correction (after Kumagai and Oba) uses a static permittivity of 17 to 26 by axis.", "Only its likeliest places were calculated, so a lower one may have been missed. Only the nearest neighbours are listed, so longer bonds may be left out.", "The remaining notes are on the crystal's structure and ground state.", "In a wide-gap oxide of Ti, V, Nb, Ta, Mo or W, the gap in r²SCAN is typically 0 to 15% below the measured edge of absorption, by our tests."], "caution": "Some of these results are doubtful; see the notes after them.", "values": {"host_band_gap_eV": 4.38, "stable_charges": [2, 0, -2], "transition_levels": [{"charges": "+2/0", "above_valence_band_eV": 0.89, "below_conduction_band_eV": 3.49}, {"charges": "0/-2", "above_valence_band_eV": 2.43, "below_conduction_band_eV": 1.96}]}, "structure": {"cell": {"a": 4.433, "b": 5.65, "c": 8.614, "beta": 119.54}, "sites": [["Zn", "2a", 0, 0, 0], ["Ti", "2d", 0.5, 0, 0.5], ["B", "4e", 0.2483, 0.1294, 0.7472], ["O", "4e", 0.0642, 0.6735, 0.904], ["O", "4e", 0.2742, 0.1959, 0.9081], ["O", "4e", 0.4766, 0.5385, 0.7628]], "relaxed_in": "r²SCAN", "starting_structure": "a calculated one from the Open Quantum Materials Database"}, "ground_state": {"method": "r²SCAN", "program": "our DFT code", "energy_above_hull_meV_per_atom": 72, "magnetic_order": "none"}, "notes_on_the_results": {"notes": ["VASP then ran HSE06 on five of the defect's structures and on the perfect cell, with the atoms held. Those are the states that were stable in r²SCAN or might become so, and the hybrid hasn't tested any other charge. The valence-band top is the perfect cell's highest level, moved by r²SCAN's step from its k-point to the true top, and the gap of 4.4 eV is HSE06's by our DFT code.", "As the Fermi level rises through the gap, the defect's charge goes from +2 to 0, then −2. (+2/0) lies 0.89 eV above the valence-band top and 3.49 eV below the conduction-band bottom. It takes more than one electron at once (negative U), and there the charge +1 lies 0.30 eV higher. (0/−2) lies 2.43 eV above the valence-band top and 1.96 eV below the conduction-band bottom. It takes more than one electron at once (negative U), and there the charge −1 lies 0.55 eV higher.", "Counting from the valence-band top, the study from r²SCAN's energies, in the same gap, has (+2/+1) at 0.75 eV; (+1/0) at 1.02 eV; (0/−2) at 2.42 eV.", "At a charge of −2, it has 1 B at 1.40 Å and 1 Ti at 1.97 Å, and one O atom has moved 0.8 Å away from it. At a charge of 0, it has 1 B at 1.43 Å, 1 O at 1.44 Å and 1 Ti at 2.07 Å, and one O atom has moved 0.8 Å away from it. At a charge of +2, it has 2 O at 1.46 to 1.50 Å.", "At a charge of +2, HSE06 leaves a force of 1.3 eV/Å, net of any in the perfect cell, on an atom, so that state might gain up to some tenths of an eV by relaxing.", "In the study in r²SCAN, the last hole at a charge of +2 is bound hardly more deeply, if at all, than one that traps itself in the perfect crystal, which gains 0.75 eV with its self-interaction avoided. So it may belong or pass to the host, and that charge may not be stable. In such a compound of Ti, HSE06's gap may be too wide as well as too narrow, and the levels' depths err with it."], "on_the_method": {"known_error": "This sort of defect wasn't checked systematically, but donors' levels deeper than 0.1 eV were 0.3 eV from measured ones on average, and anion vacancies' 0.5 eV."}}, "run_times": {"this_property": ["Our DFT code, r²SCAN single point (20 atoms, 48 k-points): 5 s on 4 vCPUs (AMD EPYC).", "Our DFT code, HSE06 single point with band energies (20 atoms, 36 k-points, bands at 5 k-points): 2.6 min on 16 vCPUs (Intel Xeon).", "Our DFT code, r²SCAN single point with band energies (20 atoms, 96 k-points, bands at 4 k-points): 15 s on 4 vCPUs (Intel Xeon).", "Our DFT code, r²SCAN DFPT Γ-point phonons, permittivity and Born charges with their ground state (20 atoms, 48 k-points, further k-points of its own for the field's response): 46 s on 16 vCPUs (Intel Xeon).", "pydefect, finite-size charge corrections, 19 runs: 2 to 3 s each on 4 vCPUs (AMD EPYC), summing to 44 s.", "Its runs, timed or not, include those on the perfect crystal, and the semilocal search for the defect's structures."]}}